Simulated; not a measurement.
{"formula": "Pd5Au5Al2", "space_group": "C2/m", "property": "orbital make-up of the electronic states", "method": {"name": "r²SCAN, with Löwdin's projections of the states", "program": "our DFT code", "known_error": "In our tests on 61 crystals, our DFT code and VASP agreed within 0.05 eV on a centre and 1 point on a share nine times in ten, but another choice of orbitals often changes a share by 10 to 60% of itself, and typically moves a centre by 0.1 eV, or by 0.3 for an early metal's d and 0.7 for a metal's p."}, "notes": ["Our DFT code projects the states on free atoms' orbitals, made orthogonal by Löwdin's method, and our own script averages over energy, so counts and shares are approximate.", "A shell's centre is the mean energy of the middle 80% of its filled states, over all its element's atoms, and its marks are the means around their 10% and 90% points. Its count includes its share of the bonds, so a formally empty shell has one too.", "Energies are from the Fermi level, and states are counted down to −12 eV, or −17 for Al 3p. A shell may have gaps between its marks, so its centre is a mean and needn't be a level. Weight in a distant band can pull a mark far out, and the centre too.", "Densities of states are of both spins, and are converged to about 5%, except beside narrow peaks and in dips. Those at the Fermi level are averaged over about 0.1 eV, so beside a steep edge they take in its tail.", "The rest of the states lies in shells that aren't named, such as most elements' outer s, or in no orbital, as between the atoms. Most metals' empty p shells aren't projected on, so their neighbours' counts and shares take in part of that weight.", "These states are calculated without spin–orbit coupling, which would split Au 5d."], "values": {"filled_shells": {"Pd 4d": {"electrons_per_atom": 9.4, "centre_eV": -2.75, "lower_mark_eV": -5.4, "upper_mark_eV": -1.1}, "Au 5d": {"electrons_per_atom": 9.7, "centre_eV": -4.58, "lower_mark_eV": -6.3, "upper_mark_eV": -2.0}, "Al 3p": {"electrons_per_atom": 2.2, "centre_eV": -4.55, "lower_mark_eV": -7.7, "upper_mark_eV": -0.8}}, "states_at_the_fermi_level_per_eV_per_atom": 0.33, "mean_states_per_eV_per_atom_in_ranges_from_the_fermi_level": {"−1.5 to 0 eV": 0.77, "−0.3 to 0 eV": 0.36, "0 to 0.3 eV": 0.31, "0 to 1.5 eV": 0.29}, "shares_at_the_fermi_level_percent": {"Pd 4d": 36, "Al 3p": 19, "Au 5d": 14, "the rest": 31}, "states_at_the_fermi_level_per_eV_per_atom_of_its_element": {"Pd 4d": 0.29, "Au 5d": 0.11, "Al 3p": 0.37}}, "structure": {"cell": {"a": 12.287, "b": 4.067, "c": 8.572, "beta": 118.02}, "sites": [["Pd", "2a", 0, 0, 0], ["Pd", "4i", 0.0813, 0, 0.741], ["Pd", "4i", 0.2514, 0, 0.2802], ["Au", "2d", 0, 0.5, 0.5], ["Au", "4i", 0.3326, 0, 0.0028], ["Au", "4i", 0.4083, 0, 0.739], ["Al", "4i", 0.1563, 0, 0.5017]], "relaxed_in": "r²SCAN", "starting_structure": "a calculated one from the Alexandria database"}, "ground_state": {"method": "r²SCAN", "program": "our DFT code", "energy_above_hull_meV_per_atom": 70, "magnetic_order": "none"}, "notes_on_the_results": {"notes": ["Within 1.5 eV of the Fermi level the density of states, per eV and atom and averaged over about 0.1 eV, is highest (1.43) at −1.40 eV. Within 1.5 eV of the Fermi level it is lowest (0.27) at +0.50 eV."]}, "run_times": {"this_property": ["Our DFT code, r²SCAN single point with density of states (12 atoms, 10×10×10 k-mesh, 18×18×18 k-mesh for the density of states): 2.0 min on 16 vCPUs (AMD EPYC)."]}}